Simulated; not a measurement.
{"formula": "Zr3SiO8", "space_group": "I-42m", "property": "large polarons", "method": {"name": "r²SCAN, by Fröhlich's model and Feynman's solution of it, from the band masses, the Born charges and the vibrations at Γ", "program": "dft", "known_error": "In our tests on six simple semiconductors and halides, the electrons' coupling lay within 20% of the value that follows from measurements in five (listed by Devreese, arXiv:cond-mat/0004497) and was half of it in CuCl (whose measured phonon we took from memory), and holes, edges of d or f bands and compounds of Pb, Bi or Po weren't tested."}, "notes": ["Masses are in electron masses, at the polar phonons' energy from each band edge, and α is the Fröhlich coupling. The model leaves out short-range forces, which can trap a carrier whatever its α.", "Here k is in the reciprocal vectors of the cell that is given.", "The remaining notes are on the crystal's structure and ground state.", "The gap in r²SCAN is typically 20 to 30% too narrow, by our tests."], "caution": "Some of these results are doubtful; see the notes after them.", "structure": {"cell": {"a": 4.966, "c": 10.455}, "sites": [["Zr", "2a", 0, 0, 0], ["Zr", "4d", 0, 0.5, 0.25], ["Si", "2b", 0, 0, 0.5], ["O", "8i", 0.1893, 0.1893, 0.1613], ["O", "8i", 0.201, 0.201, 0.4161]], "relaxed_in": "r²SCAN", "starting_structure": "a calculated one from the Open Quantum Materials Database"}, "values": {"electron_frohlich_coupling": 3.06, "electron_polaron_binding_meV": 240, "electron_polaron_mass_m_e": 3.3, "hole_frohlich_coupling": 3.77, "hole_polaron_binding_meV": 299, "hole_polaron_mass_m_e": 6.1, "mean_longitudinal_polar_phonon_meV": 75}, "ground_state": {"method": "r²SCAN", "program": "dft", "energy_above_hull_meV_per_atom": 47, "magnetic_order": "none"}, "notes_on_the_results": {"notes": ["ε∞ is 4.62 and ε₀ is 21.1, and 1/ε∞ − 1/ε₀, as a mean over directions, is 0.169. The longitudinal polar modes that screen most lie between 39 and 115 meV.", "Electrons, at the zone-boundary point k = (0.5, 0.5, 0): the conductivity mass is 1.6, and α uses ⟨√m⟩² = 1.7. Summed over the polar modes, α is 3.06, and with a mean phonon of 75 meV the length √(ħ/2mω) is 5.4 Å. The polaron is bound by 240 meV, and its mass is 3.3. With the band's anisotropy, the coupling is taken to add to the polaron's mass as α = 3.38 would in a round band. By direction and band, the masses run from about 1.0 to 3.7 or more, so one mass stands for them only roughly. So heavy a carrier, with so short a length, may really be a small polaron, which this model doesn't describe. Another valley at a point near k = (0.55, 0, 0), 0.07 eV further from the gap, is left out.", "Holes, at the zone-boundary point k = (0, 0, 1): the conductivity mass is 2.5, and α uses ⟨√m⟩² = 2.6, over 2 bands. Summed over the polar modes, α is 3.77, and with a mean phonon of 75 meV the length √(ħ/2mω) is 4.4 Å. The polaron is bound by 299 meV, and its mass is 6.1. The bands' mixing, which is left out, would make the polaron heavier. By direction and band, the masses run from about 1.5 to 5.0 or more, so one mass stands for them only roughly. So heavy a carrier, with so short a length, may really be a small polaron, which this model doesn't describe."]}, "run_times": {"this_property": ["r²SCAN DFPT Γ-point phonons, permittivity and Born charges with their ground state (12 atoms, 75 k-points, 75-point k-mesh for the density and further k-points of its own for the field's response): 13 s on 16 vCPUs (AMD EPYC).", "r²SCAN single point with band energies, 5 runs (12 atoms, 75 k-points): from 6 s (bands at 1 k-point) to 10 s (bands at 49 k-points) on 4 vCPUs (AMD EPYC), summing to 39 s.", "Together these used 6.1 vCPU-minutes."]}}